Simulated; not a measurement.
{"formula": "Fe3Ga", "space_group": "Pm-3m", "property": "dilute substitutional solute", "of": {"solute": "Sn"}, "method": {"name": "r²SCAN supercell, relaxed in a fixed cell and corrected for its strain", "program": "dft", "known_error": "In pure non-magnetic metals, plain r²SCAN missed 22 measured heats of solution by 0.13 eV on average and up to 0.5, 32 changes of volume by 0.6 Å³ and up to 3.8, with transition metals' the worst, and 18 bindings with a vacancy by 0.07 eV and up to 0.2, and all three heats at saturation were 0.3 to 0.7 eV too high; no compound was checked; no magnet was checked in this functional."}, "notes": ["One atom of Sn took the place of one of Ga or Fe in a ferromagnetic supercell of 64 atoms that repeats every 10.3 Å, and the atoms were relaxed in the fixed cell. Each of two unlike sites was calculated.", "The remaining notes are on the crystal's structure and ground state.", "r²SCAN can give a metal moments that are too large, or that the real one lacks, and can choose the wrong order."], "values": {"replaces": "Ga", "heat_of_solution_from_its_element_eV": 0.63, "chemical_potential_of_the_replaced_atom_for_that_heat_from_its_element_eV": -0.46, "heat_of_solution_at_saturation_eV": 0.63, "change_of_volume_Å3_per_solute_atom": 6.9, "solute_moment_μB": -0.1}, "structure": {"cell": {"a": 3.642}, "sites": [["Fe", "3c", 0, 0.5, 0.5], ["Ga", "1a", 0, 0, 0]], "relaxed_in": "r²SCAN", "starting_structure": "a measured one from the Crystallography Open Database"}, "ground_state": {"method": "r²SCAN", "program": "dft", "energy_above_hull_meV_per_atom": 0, "magnetic_order": "ferromagnetic"}, "notes_on_the_results": {"notes": ["Its heat of solution on Ga is 0.63 eV, counted from grey Sn (space group Fd-3m). That is for the growth of the host that favours the solute most, with a chemical potential, counted from the element at 0 K, of −0.46 eV for Ga, in equilibrium with solid Fe₅Ga (structure by analogy). The heat would be 1.74 eV on Fe, in the growth that favours each. So those differences needn't be site preferences. The Sn prefers the site of Ga to that of Fe by 1.23 eV where the host is grown poorest in Ga, and the site of Ga to that of Fe by 0.75 eV where it is poorest in Fe. None of the compounds of Sn that were calculated would form first in that growth, so the heat at saturation is the same. The higher the heat at saturation, the less dissolves. r²SCAN puts grey tin about 0.1 eV too low beside the metal, which raises a heat that is counted from it.", "With the Sn on Ga, relaxing moves the nearest atoms: 12 Fe by 0.06 Å outwards. The Sn stays on the site, and as nearest neighbours has 12 Fe at 2.63 Å. By the cell's stress and the host's bulk modulus, each atom of Sn would swell the crystal by 6.9 Å³, or 57% of a mean atom's volume. For the fixed cell's strain, 0.02 eV has been taken off its energy there. The Sn has a moment of 0.13 μB, against the host's. It changes the crystal's net moment by −0.31 μB.", "On Fe the Sn would change the volume by +11.3 Å³, has next to no moment, and has 8 Fe at 2.64 Å and 4 Ga at 2.70 Å.", "No site between the atoms was calculated. Each cell was relaxed again after the Sn had been pushed 0.3 Å off its place, so that no symmetry could hold it. That gained no more than 0.02 eV. A lower form may still have been missed. Zero-point motion and the entropy of vibrations are left out."]}, "run_times": {"this_property": ["Choice of a supercell: 3 s on 16 vCPUs (AMD EPYC).", "r²SCAN single point, 3 runs (4 atoms, 3,456 k-points, spin-polarised): 10 to 12 s each on 4 vCPUs (AMD EPYC), summing to 34 s.", "r²SCAN single point, 2 runs (64 atoms, 6×6×6 k-mesh, spin-polarised): 95 s to 3.1 min each on 16 vCPUs (AMD EPYC).", "r²SCAN relaxation in a fixed cell, 6 runs (64 atoms, 3×3×3 k-mesh, spin-polarised): from 46 s (4 steps) to 5.3 min (5 steps) on 16 vCPUs (AMD EPYC), summing to 14 min.", "Together these used 5.0 vCPU-hours.", "Its runs, timed or not, include those on the perfect crystal, but not any shared ones behind its elements' energies and its competing phases."]}}